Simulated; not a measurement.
{"formula": "Co5Si", "space_group": "Cmmm", "property": "electric field gradients and quadrupole couplings", "method": {"name": "r²SCAN", "program": "dft", "known_error": "In our tests on 74 crystals, none a known magnet or with a U, 83 quadrupole couplings lay typically 10% from the measured ones, but small ones can be far off, and in four salts with nearly degenerate d orbitals Fe's Mössbauer splittings were mostly 1.6 to 3 times too large."}, "notes": ["The gradients are for atoms at rest. Vzz is the tensor's principal value of largest size. A coupling is the size of eQVzz/h, for the isotope's tabulated quadrupole moment Q (Stone, IAEA, INDC(NDS)-0833, 2021). A site's number counts its element's sites in the structure's order.", "The gradients are those of the magnetic state, whose order, uneven filling of the orbitals or slight distortion can give a site a gradient or an asymmetry that the structure's symmetry forbids. Where it makes a site's atoms differ, the largest is given. An NQR line leaves out the hyperfine field of that order, which would split it.", "The remaining notes are on the crystal's structure and ground state.", "r²SCAN puts the magnetic metals Cr, Fe and Co too low in energy beside many of their compounds, so one that has been made can seem unstable, most of all where that element is among its competing phases.", "r²SCAN can give a metal moments that are too large, or that the real one lacks, and can choose the wrong order."], "caution": "Some of these results are doubtful; see the notes after them.", "structure": {"cell": {"a": 2.793, "b": 11.865, "c": 3.928}, "sites": [["Co", "2a", 0, 0, 0], ["Co", "4i", 0, 0.3311, 0], ["Co", "4j", 0, 0.1619, 0.5], ["Si", "2c", 0.5, 0, 0.5]], "relaxed_in": "r²SCAN", "starting_structure": "a calculated one from the Alexandria database"}, "values": {"sites": {"Co1": {"Vzz_1e21_V_per_m2": 1.16, "asymmetry": 0.53, "Vzz_axis": "along a", "isotope": "59Co", "quadrupole_coupling_size_MHz": 11.8, "highest_NQR_line_MHz": 2.45}, "Co2": {"Vzz_1e21_V_per_m2": -1.29, "asymmetry": 0.18, "Vzz_axis": "along a", "isotope": "59Co", "quadrupole_coupling_size_MHz": 13.1, "highest_NQR_line_MHz": 2.81}, "Co3": {"Vzz_1e21_V_per_m2": -1.89, "asymmetry": 0.78, "Vzz_axis": "along b", "isotope": "59Co", "quadrupole_coupling_size_MHz": 19.2, "highest_NQR_line_MHz": 3.86}, "Si": {"Vzz_1e21_V_per_m2": 1.51, "asymmetry": 0.21}}}, "ground_state": {"method": "r²SCAN", "program": "dft", "energy_above_hull_meV_per_atom": 23, "magnetic_order": "ferromagnetic"}, "notes_on_the_results": {"notes": ["By Löwdin's projections, Co1's d orbitals hold 7.92 electrons, and dxy + dx²−y² − (dxz + dyz)/2 − dz² is +0.03, with z along the axis of Vzz; Co2's d orbitals hold 7.67 electrons, and dxy + dx²−y² − (dxz + dyz)/2 − dz² is −0.02, with z along the axis of Vzz; Co3's d orbitals hold 7.83 electrons, and dxy + dx²−y² − (dxz + dyz)/2 − dz² is −0.09, with z along the axis of Vzz. These counts move charge from anions to cations, so they compare only between sites with like neighbours, and to about 0.03 electron. A positive imbalance makes Vzz more positive, but uneven p orbitals, which aren't counted, often outweigh it.", "At Si, a coarser mesh of k-points may change the gradient by up to a quarter, or by 0.04 × 10²¹ V/m² where it is small.", "The remaining notes are on the crystal's structure and ground state.", "The crystal's relaxation moved far from the starting structure.", "The crystal's relaxation began in space group Amm2 with 6 atoms in the primitive cell, and ended within 0.03 Å of the higher symmetry of space group Cmmm."]}, "run_times": {"this_property": ["r²SCAN single point with electric field gradients, 2 runs (6 atoms, spin-polarised): 32 s (2,880 k-points) and 82 s (6,370 k-points) on 16 vCPUs (AMD EPYC).", "r²SCAN single point (6 atoms, 1,512 k-points, spin-polarised): 32 s on 16 vCPUs (AMD EPYC).", "Together these used 39 vCPU-minutes."]}}